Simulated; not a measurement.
{"material": "Ru₂Si on GaN(0001)", "family": "contacts to nitride semiconductors", "design": {"semiconductor": "GaN", "face": "(0001)", "contact": "Ru2Si"}, "name": "Ru₂Si on GaN(0001)", "semiconductor": "GaN", "semiconductor_face": "(0001)", "contact": "Ru2Si", "contact_structure": "Co₂Si type", "contact_space_group": "Pnma", "spin": "none, so any magnetic order is left out", "terminating_element": null, "segregated_element": null, "method": "Periodic cells of alternating semiconductor and contact, each with two interfaces and its own orientation of the contact, which takes the strain. The learned potential PET-MAD chose each cell's endings and arrangement. Our DFT code then relaxed all but the semiconductor's middle in r²SCAN (PAW, 480 eV). A barrier joins r²SCAN's Fermi level to the bulk's HSE06 band edges through the electrostatic potential in that middle, with spin–orbit coupling in the valence edge. It is the named face's, and the interface energy is the mean of that face's and the opposite one's. The interface energy is against the bulk semiconductor and the strained contact, whose strain energy is the learned potential's, at the chemical potentials given, and against the pure element for any added atoms. A relaxation has settled once its forces are under 0.12 eV/Å and the next step promises under 0.03 eV, or once they are under 0.35 eV/Å and two steps have gained under 0.03 eV.", "check_against_measurements": {"summary": "This method failed its comparison with measurements on such contacts. Against published electron barriers of 13 contacts on GaN and AlN, it was 1.16 eV off (root mean square), though studies of n-type and p-type layers differ by more than that among themselves. Within one study, the difference between two contacts was 1.00 eV off, which is worse than the 0.42 eV of predicting none. AlGaN₂, BN, most compounds and interface energies are unchecked. That comparison came before the search was made to favour stoichiometric faces, and a rerun of most of its cases was still worse than predicting none. The calculated gaps of GaN and AlN are 3.15 and 5.61 eV, against a measured 3.43 (Liu et al., MRS Proceedings) and 6.02 (Physical Review B 82, 075208, 2010). So these values are this method's, and aren't known to be a real contact's.", "properties": {}}, "notes": ["with one cell, the barrier is that of the arrangement found, and another search could give a different one", "on this polar face the barrier is rough, as the potential's slope in the semiconductor's middle is followed in a straight line to the face", "every interface is clean and at 0 K; the search lets the outer 3 to 4 Å of each crystal mix, which for a reactive metal can take up most or all of the contact, as that may be only 11 Å thick", "the search is short and can miss the lowest arrangement, and the barriers have no image lowering or band bending", "the k-mesh is shifted to leave out the zone's centre, so states at a band's very edge aren't sampled; a negative barrier means that the Fermi level lies in the band, and its size is rough", "VASP supplied the band edges' small steps from the k-mesh to the true extrema, and the spin–orbit shift", "the search could add or remove outer atoms, so the element that meets the contact needn't be the one that usually ends this face"], "electron_barrier_eV": 1.43, "hole_barrier_eV": 1.73, "hse06_band_gap_eV": 3.15, "interface_energy_J_per_m2": 1.89, "values_are": "means over the cells", "cells_without_a_result": 0, "barrier_standard_error_eV": 0.27, "barrier_standard_error_is": "from the 0.27 eV by which such a contact's cells usually scatter", "chemical_potentials_against_the_elements_eV": {"Ga": -0.65, "N": -0.65, "Ru": -0.3, "Si": -0.6}, "cells": [{"contact_face": "(100)", "contact_strains_percent": [5.3, -1.2], "area_angstrom2": 61.6, "formula": "Ga61N55Ru50Si28", "electron_barrier_eV": 1.43, "hole_barrier_eV": 1.73, "interface_energy_J_per_m2": 1.89, "rough_electron_barrier_at_the_opposite_face_eV": 0.41, "k_mesh": [4, 4, 1], "largest_force_eV_per_angstrom": 0.027, "relaxation_settled": true, "thickest_mixed_layer_angstrom": 0.2, "contact_atoms": 78, "contact_atoms_over_3.6_angstrom_from_the_semiconductors": 55, "structure_from_the_learned_potential": {"lattice_angstrom": [[-1.594, 8.284, 0.0], [-6.377, -5.523, 0.0], [2.042, 2.786, 39.113]], "species": ["Si", "Ru", "Si", "Ru", "Si", "Si", "Ru", "Ru", "Ru", "Ru", "Ru", "Ru", "Ru", "Ru", "Si", "Ga", "Si", "Ga", "Ga", "Si", "Ga", "Ga", "N", "N", "N", "N", "N", "N", "N", "Ga", "Ga", "Ga", "Ga", "Ga", "Ga", "Ga", "N", "N", "N", "N", "N", "N", "N", "Ga", "Ga", "Ga", "Ga", "Ga", "Ga", "Ga", "N", "N", "N", "N", "N", "N", "N", "Ga", "Ga", "Ga", "Ga", "Ga", "Ga", "Ga", "N", "N", "N", "N", "N", "N", "N", "Ga", "Ga", "Ga", "Ga", "Ga", "Ga", "Ga", "N", "N", "N", "N", "N", "N", "N", "Ga", "Ga", "Ga", "Ga", "Ga", "Ga", "Ga", "N", "N", "N", "N", "N", "N", "N", "Ga", "Ga", "Ga", "Ga", "Ga", "Ga", "Ga", "Ga", "N", "N", "N", "N", "N", "Ga", "N", "Ga", "Ga", "Ga", "Ga", "Ga", "N", "Ga", "N", "N", "N", "N", "N", "Ga", "N", "Ga", "Ga", "Ga", "Ga", "Ga", "Si", "Ru", "Si", "Ru", "Si", "Si", "Ru", "Si", "Ru", "Ru", "Ru", "Ru", "Ru", "Ru", "Si", "Ru", "Si", "Si", "Si", "Ru", "Ru", "Ru", "Ru", "Ru", "Ru", "Ru", "Ru", "Si", "Si", "Si", "Si", "Ru", "Ru", "Ru", "Ru", "Ru", "Ru", "Ru", "Ru", "Si", "Si", "Si", "Si", "Ru", "Ru", "Ru", "Ru", "Ru", "Ru", "Ru", "Ru", "Si", "Si", "Si", "Si", "Ru", "Ru", "Ru", "Ru", "Ru", "Ru"], "cartesian_positions_angstrom": [[-4.621, -2.689, -13.723], [-3.037, 1.94, -13.663], [-5.434, 1.435, -13.619], [-3.722, 6.083, -13.55], [-1.792, 4.247, -13.203], [-1.152, 0.149, -13.16], [-6.887, 3.309, -12.737], [-5.959, -0.778, -12.559], [-3.108, -0.088, -11.811], [-1.614, 6.408, -11.734], [-3.568, 3.878, -11.698], [-1.254, 2.19, -11.606], [-4.422, -2.675, -11.401], [-5.083, 1.671, -11.307], [-3.832, 6.098, -11.129], [-1.527, 4.377, -10.205], [-3.104, 1.893, -10.123], [-4.885, -0.6, -10.079], [-1.282, -0.196, -10.074], [-5.114, 4.004, -9.948], [-6.066, -3.606, -9.839], [-6.8, 1.814, -9.751], [-3.156, 1.858, -8.279], [-4.798, 4.492, -8.222], [-1.577, 4.572, -8.214], [-4.796, -0.884, -8.119], [-1.578, -0.825, -8.156], [-6.323, -3.662, -7.948], [-6.449, 1.81, -7.887], [-3.17, 5.542, -7.616], [-3.188, 0.016, -7.501], [-1.588, 2.776, -7.47], [-4.775, 2.692, -7.436], [-4.72, -2.726, -7.437], [-6.406, -0.056, -7.405], [-0.034, 0.028, -7.306], [-4.748, -2.752, -5.506], [-6.386, -0.026, -5.48], [-3.192, 0.015, -5.551], [-4.764, 2.749, -5.512], [-0.012, 0.009, -5.412], [-1.606, 2.766, -5.53], [-3.193, 5.528, -5.616], [-6.37, -3.655, -4.851], [-1.619, 4.605, -4.866], [-4.772, -0.914, -4.854], [-6.373, 1.83, -4.85], [-1.614, -0.932, -4.863], [-3.176, 1.835, -4.85], [-4.758, 4.601, -4.869], [-6.377, -3.682, -2.917], [-1.594, 4.602, -2.917], [-4.783, -0.92, -2.917], [-6.377, 1.841, -2.917], [-1.594, -0.92, -2.917], [-3.188, 1.841, -2.917], [-4.783, 4.602, -2.917], [-4.783, -2.761, -2.277], [-6.377, 0.0, -2.277], [-3.188, 0.0, -2.277], [-4.783, 2.761, -2.277], [0.0, 0.0, -2.277], [-1.594, 2.761, -2.277], [-3.188, 5.522, -2.277], [-4.783, -2.761, -0.32], [-6.377, 0.0, -0.32], [-3.188, 0.0, -0.32], [-4.783, 2.761, -0.32], [0.0, 0.0, -0.32], [-1.594, 2.761, -0.32], [-3.188, 5.522, -0.32], [-6.377, -3.682, 0.32], [-1.594, 4.602, 0.32], [-4.783, -0.92, 0.32], [-6.377, 1.841, 0.32], [-1.594, -0.92, 0.32], [-3.188, 1.841, 0.32], [-4.783, 4.602, 0.32], [-6.377, -3.682, 2.277], [-1.594, 4.602, 2.277], [-4.783, -0.92, 2.277], [-6.377, 1.841, 2.277], [-1.594, -0.92, 2.277], [-3.188, 1.841, 2.277], [-4.783, 4.602, 2.277], [-4.783, -2.761, 2.917], [-6.377, 0.0, 2.917], [-3.188, 0.0, 2.917], [-4.783, 2.761, 2.917], [0.0, 0.0, 2.917], [-1.594, 2.761, 2.917], [-3.188, 5.522, 2.917], [-4.788, -2.76, 4.877], [-6.377, -0.01, 4.876], [-3.196, 0.003, 4.868], [-4.796, 2.759, 4.866], [0.002, 0.004, 4.878], [-1.583, 2.762, 4.876], [-3.184, 5.52, 4.885], [-6.371, -3.681, 5.528], [-1.586, 4.597, 5.525], [-4.781, -0.922, 5.516], [-6.385, 1.824, 5.504], [-1.6, -0.908, 5.491], [-3.191, 1.852, 5.472], [-4.791, 4.599, 5.494], [-3.192, 0.039, 8.12], [-1.609, -0.893, 7.444], [-6.397, 1.795, 7.46], [-4.799, 4.596, 7.448], [-4.766, -0.926, 7.48], [-6.367, -3.683, 7.514], [-1.614, 2.731, 8.088], [-1.582, 4.589, 7.512], [-3.21, 5.544, 8.02], [-6.341, -0.028, 8.16], [-6.372, -5.548, 8.105], [-4.828, 2.755, 8.063], [-4.754, -2.748, 8.142], [-3.206, 1.881, 7.406], [-1.716, 4.632, 10.578], [-3.239, 5.578, 9.952], [-4.85, 2.621, 10.006], [0.008, -0.067, 10.06], [-4.674, -2.824, 10.103], [-6.356, -0.114, 10.144], [-3.456, 1.265, 10.285], [-1.634, 2.654, 10.156], [-6.218, -3.762, 10.729], [-4.682, 4.452, 10.763], [-1.618, -0.932, 10.714], [-6.409, 1.742, 10.891], [-4.929, -1.147, 11.17], [-2.006, 2.427, 11.996], [-2.98, 0.144, 12.451], [-0.941, 4.83, 12.965], [-3.322, 4.23, 12.906], [-0.616, 0.387, 13.012], [-4.485, 1.921, 13.345], [-6.227, -2.822, 13.204], [-3.634, -2.263, 13.392], [-6.88, 1.539, 13.494], [-3.048, 6.587, 14.202], [-5.032, -0.459, 14.308], [-5.755, 3.845, 14.338], [-2.288, 2.177, 14.376], [-1.241, 4.672, 15.229], [-2.844, 0.014, 15.271], [-0.313, 0.564, 15.324], [-3.625, 4.163, 15.372], [-5.879, -2.648, 15.72], [-6.708, 1.439, 15.928], [-4.363, 1.881, 16.083], [-3.491, -2.218, 16.024], [-1.647, 2.446, 16.889], [-2.498, 6.568, 16.828], [-6.21, 3.749, 16.955], [-5.458, -0.506, 16.936], [-3.607, 4.191, 17.748], [-2.823, 0.066, 17.703], [-1.218, 4.683, 17.963], [-0.399, 0.511, 17.935], [-4.388, 1.898, 18.493], [-3.608, -2.242, 18.437], [-6.796, 1.435, 18.592], [-6.007, -2.704, 18.647], [-2.234, 2.309, 19.438], [-3.054, 6.455, 19.428], [-5.638, 3.815, 19.548], [-4.84, -0.347, 19.535], [-1.074, 4.692, 20.349], [-0.27, 0.536, 20.321], [-3.488, 4.231, 20.511], [-2.682, 0.07, 20.495], [-6.641, 1.464, 20.984], [-5.843, -2.676, 21.005], [-4.243, 1.93, 21.282], [-3.463, -2.224, 21.331], [-1.613, 2.414, 21.988], [-2.424, 6.593, 21.994], [-6.198, 3.688, 22.102], [-5.39, -0.432, 22.108], [-3.538, 4.212, 22.93], [-2.784, 0.052, 22.922], [-1.152, 4.659, 23.058], [-0.388, 0.526, 23.116], [-4.2, 1.931, 23.717], [-3.4, -2.217, 23.803], [-6.67, 1.46, 23.628], [-5.85, -2.686, 23.642], [-1.994, 2.341, 24.598], [-2.77, 6.528, 24.611], [-5.549, 3.768, 24.725], [-4.814, -0.302, 24.752]]}, "structure_relaxed_in_r2scan": {"lattice_angstrom": [[-1.594, 8.284, 0.0], [-6.377, -5.523, 0.0], [2.065, 2.83, 39.093]], "species": ["Si", "Ru", "Si", "Ru", "Si", "Si", "Ru", "Ru", "Ru", "Ru", "Ru", "Ru", "Ru", "Ru", "Si", "Ga", "Si", "Ga", "Ga", "Si", "Ga", "Ga", "N", "N", "N", "N", "N", "N", "N", "Ga", "Ga", "Ga", "Ga", "Ga", "Ga", "Ga", "N", "N", "N", "N", "N", "N", "N", "Ga", "Ga", "Ga", "Ga", "Ga", "Ga", "Ga", "N", "N", "N", "N", "N", "N", "N", "Ga", "Ga", "Ga", "Ga", "Ga", "Ga", "Ga", "N", "N", "N", "N", "N", "N", "N", "Ga", "Ga", "Ga", "Ga", "Ga", "Ga", "Ga", "N", "N", "N", "N", "N", "N", "N", "Ga", "Ga", "Ga", "Ga", "Ga", "Ga", "Ga", "N", "N", "N", "N", "N", "N", "N", "Ga", "Ga", "Ga", "Ga", "Ga", "Ga", "Ga", "Ga", "N", "N", "N", "N", "N", "Ga", "N", "Ga", "Ga", "Ga", "Ga", "Ga", "N", "Ga", "N", "N", "N", "N", "N", "Ga", "N", "Ga", "Ga", "Ga", "Ga", "Ga", "Si", "Ru", "Si", "Ru", "Si", "Si", "Ru", "Si", "Ru", "Ru", "Ru", "Ru", "Ru", "Ru", "Si", "Ru", "Si", "Si", "Si", "Ru", "Ru", "Ru", "Ru", "Ru", "Ru", "Ru", "Ru", "Si", "Si", "Si", "Si", "Ru", "Ru", "Ru", "Ru", "Ru", "Ru", "Ru", "Ru", "Si", "Si", "Si", "Si", "Ru", "Ru", "Ru", "Ru", "Ru", "Ru", "Ru", "Ru", "Si", "Si", "Si", "Si", "Ru", "Ru", "Ru", "Ru", "Ru", "Ru"], "cartesian_positions_angstrom": [[-4.669, -2.746, -13.71], [-3.056, 1.904, -13.649], [-5.488, 1.43, -13.651], [-3.741, 6.071, -13.548], [-1.822, 4.203, -13.233], [-1.19, 0.163, -13.203], [-6.938, 3.284, -12.724], [-6.011, -0.793, -12.633], [-3.053, -0.09, -11.758], [-1.585, 6.334, -11.694], [-3.593, 3.864, -11.706], [-1.301, 2.175, -11.563], [-4.414, -2.628, -11.388], [-5.072, 1.65, -11.354], [-3.818, 6.095, -11.142], [-1.519, 4.337, -10.192], [-3.119, 1.87, -10.103], [-4.918, -0.566, -10.102], [-1.227, -0.219, -10.056], [-5.112, 4.064, -9.942], [-6.04, -3.682, -9.873], [-6.768, 1.917, -9.781], [-3.162, 1.851, -8.26], [-4.8, 4.502, -8.197], [-1.585, 4.569, -8.19], [-4.802, -0.881, -8.123], [-1.578, -0.84, -8.121], [-6.332, -3.662, -7.945], [-6.437, 1.811, -7.886], [-3.171, 5.538, -7.611], [-3.193, 0.006, -7.509], [-1.584, 2.769, -7.477], [-4.779, 2.692, -7.436], [-4.738, -2.722, -7.454], [-6.408, -0.046, -7.42], [-0.024, 0.026, -7.312], [-4.751, -2.751, -5.505], [-6.388, -0.026, -5.478], [-3.195, 0.014, -5.542], [-4.766, 2.75, -5.504], [-0.011, 0.009, -5.406], [-1.606, 2.763, -5.521], [-3.194, 5.527, -5.601], [-6.37, -3.656, -4.861], [-1.62, 4.603, -4.873], [-4.776, -0.915, -4.862], [-6.374, 1.828, -4.858], [-1.615, -0.931, -4.872], [-3.178, 1.835, -4.857], [-4.762, 4.603, -4.877], [-6.377, -3.682, -2.917], [-1.594, 4.602, -2.917], [-4.783, -0.92, -2.917], [-6.377, 1.841, -2.917], [-1.594, -0.92, -2.917], [-3.188, 1.841, -2.917], [-4.783, 4.602, -2.917], [-4.783, -2.761, -2.277], [-6.377, 0.0, -2.277], [-3.188, 0.0, -2.277], [-4.783, 2.761, -2.277], [0.0, 0.0, -2.277], [-1.594, 2.761, -2.277], [-3.188, 5.522, -2.277], [-4.783, -2.761, -0.32], [-6.377, 0.0, -0.32], [-3.188, 0.0, -0.32], [-4.783, 2.761, -0.32], [0.0, 0.0, -0.32], [-1.594, 2.761, -0.32], [-3.188, 5.522, -0.32], [-6.377, -3.682, 0.32], [-1.594, 4.602, 0.32], [-4.783, -0.92, 0.32], [-6.377, 1.841, 0.32], [-1.594, -0.92, 0.32], [-3.188, 1.841, 0.32], [-4.783, 4.602, 0.32], [-6.377, -3.682, 2.277], [-1.594, 4.602, 2.277], [-4.783, -0.92, 2.277], [-6.377, 1.841, 2.277], [-1.594, -0.92, 2.277], [-3.188, 1.841, 2.277], [-4.783, 4.602, 2.277], [-4.783, -2.761, 2.917], [-6.377, 0.0, 2.917], [-3.188, 0.0, 2.917], [-4.783, 2.761, 2.917], [0.0, 0.0, 2.917], [-1.594, 2.761, 2.917], [-3.188, 5.522, 2.917], [-4.785, -2.763, 4.868], [-6.376, -0.013, 4.867], [-3.194, 0.001, 4.858], [-4.795, 2.755, 4.855], [0.004, 0.005, 4.868], [-1.58, 2.76, 4.864], [-3.182, 5.516, 4.876], [-6.371, -3.682, 5.536], [-1.583, 4.591, 5.531], [-4.779, -0.925, 5.52], [-6.384, 1.821, 5.509], [-1.596, -0.909, 5.494], [-3.187, 1.852, 5.477], [-4.79, 4.593, 5.5], [-3.185, 0.041, 8.116], [-1.6, -0.896, 7.433], [-6.392, 1.792, 7.452], [-4.794, 4.584, 7.442], [-4.763, -0.931, 7.47], [-6.368, -3.683, 7.51], [-1.613, 2.726, 8.121], [-1.577, 4.58, 7.505], [-3.205, 5.539, 8.023], [-6.338, -0.034, 8.168], [-6.364, -5.549, 8.116], [-4.816, 2.739, 8.077], [-4.748, -2.756, 8.15], [-3.193, 1.882, 7.397], [-1.716, 4.65, 10.603], [-3.239, 5.586, 9.938], [-4.837, 2.588, 10.008], [0.014, -0.06, 10.06], [-4.661, -2.838, 10.095], [-6.349, -0.113, 10.144], [-3.502, 1.157, 10.311], [-1.61, 2.669, 10.174], [-6.205, -3.758, 10.756], [-4.661, 4.428, 10.762], [-1.623, -0.924, 10.73], [-6.413, 1.739, 10.906], [-4.982, -1.204, 11.227], [-2.026, 2.436, 11.98], [-2.959, 0.122, 12.532], [-1.01, 4.88, 12.991], [-3.368, 4.242, 12.908], [-0.59, 0.387, 13.041], [-4.461, 1.949, 13.317], [-6.242, -2.776, 13.227], [-3.58, -2.222, 13.367], [-6.819, 1.56, 13.543], [-3.02, 6.599, 14.247], [-5.064, -0.475, 14.245], [-5.797, 3.896, 14.248], [-2.289, 2.205, 14.361], [-1.313, 4.667, 15.273], [-2.908, 0.036, 15.243], [-0.406, 0.559, 15.373], [-3.691, 4.165, 15.349], [-5.915, -2.635, 15.743], [-6.753, 1.427, 15.97], [-4.406, 1.903, 16.043], [-3.509, -2.206, 16.025], [-1.671, 2.435, 16.887], [-2.541, 6.584, 16.84], [-6.215, 3.765, 16.877], [-5.448, -0.483, 16.878], [-3.571, 4.218, 17.728], [-2.799, 0.098, 17.68], [-1.185, 4.702, 17.921], [-0.382, 0.526, 17.935], [-4.356, 1.928, 18.469], [-3.582, -2.226, 18.442], [-6.784, 1.459, 18.565], [-6.009, -2.687, 18.602], [-2.212, 2.312, 19.457], [-3.042, 6.486, 19.447], [-5.668, 3.818, 19.484], [-4.868, -0.332, 19.477], [-1.104, 4.703, 20.322], [-0.29, 0.554, 20.328], [-3.532, 4.246, 20.464], [-2.728, 0.075, 20.465], [-6.671, 1.464, 20.969], [-5.882, -2.654, 20.975], [-4.275, 1.944, 21.26], [-3.507, -2.215, 21.313], [-1.634, 2.44, 22.01], [-2.438, 6.602, 22.022], [-6.18, 3.705, 22.051], [-5.375, -0.398, 22.066], [-3.515, 4.24, 22.91], [-2.746, 0.08, 22.906], [-1.127, 4.676, 23.036], [-0.359, 0.559, 23.076], [-4.171, 1.965, 23.708], [-3.372, -2.191, 23.774], [-6.63, 1.484, 23.572], [-5.791, -2.653, 23.568], [-1.976, 2.364, 24.615], [-2.76, 6.552, 24.63], [-5.584, 3.796, 24.68], [-4.817, -0.282, 24.708]]}}], "notes_on_the_results": {"known_limit": "This design's search didn't favour stoichiometric faces.", "notes": ["the chemical potentials given are in the middle of the range that the two crystals allow; the search could add or remove atoms at those, as if from a reservoir, and the interface energy includes what that gained; had the two crystals been their only source, with pure elements left over, the same cells would give about 2.6 J/m², or less if those elements reacted in turn"]}, "run_times": ["structure search with the learned potential PET-MAD, 2 runs (194 to 237 atoms): 847 to 1,129 s each on 16 vCPUs (AMD EPYC).", "r²SCAN relaxation in our DFT code (194 atoms): 305 s on 16 vCPUs (AMD EPYC).", "r²SCAN single point in our DFT code (194 atoms): 1,775 s on 16 vCPUs (AMD EPYC)."]}